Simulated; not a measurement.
{"material": "amorphous SiO₂/largely crystalline HfO₂ with an oxide layer of 75% Al and 25% Eu", "family": "dipole layers between amorphous silica and largely crystalline hafnia", "design": {"dopant": "Eu", "codopant": "Al", "share": 75}, "added_cations_1e14_per_cm2": {"Al": 5.44, "Eu": 1.81}, "method": "Learned potentials made this structure. NEP89 quenched the two films, and PET-MAD relaxed them, and then, with every mass set to 25 u, melted the middle of the stack at 5000 K, held it at 3200 K for 4.5 ps, cooled it to 1400 K in 9 ps and then to 100 K, and relaxed it. r²SCAN in VASP at 420 eV (PAW, Γ point, dipole correction) then relaxed it for up to 12 steps, towards 0.12 eV/Å. Atoms tagged 0 stayed where the potentials put them, and those tagged 2 moved as one body. A threshold shift is the vacuum step of a blank, which is the same stack with a layer of HfO₂, less this stack's. The learned potential is poor for open 4f shells, so it melted Y in place of Eu, and only the DFT relaxation tells the two apart. There Eu is trivalent, with its 4f electrons held in the core, so their levels are left out of the gap. Our DFT code has no PAW file of Eu, Gd or Yb with 4f in the core, so VASP calculated these cells. The undoped ones are our DFT code's.", "check_against_measurements": "This method missed its check: for six elements, differences between mean shifts were 0.32 V off, where 0.25 was allowed and predicting no change gives 0.44. That supports a large change's direction, and not its size. The other quantities are unchecked. Measured with Al alone, in other stacks: +40 mV for each 10¹⁴/cm² (Suarez-Segovia et al., IEEE Electron Device Letters), and +0.12 V for 0.56 nm of its oxide (Zheng et al., IEEE Transactions on Electron Devices, 2022). No measured shift was compared for Eu.", "limits": "There is no silicon channel, gate metal or fixed charge, and the layer was put at the interface by hand. The potentials have no explicit long-range electrostatics. PET-MAD's energies favour large dipoles more than r²SCAN's do, so it probably exaggerates differences between layers. The slab's free faces can set its gap. The melt's height is fixed by an assumed volume for each oxide, which the added thickness mostly repeats.", "note": "This is one small glass. Its step scatters from glass to glass by 0.6 to 1.2 V, depending on the layer, so only the mean of many is a prediction. A state's shares are of its weight inside VASP's PAW spheres, and another division would give other shares.", "zero_of_the_shifts": "The blank only adds HfO₂ to HfO₂, which should shift nothing, yet its vacuum step lies 0.26 ± 0.05 V from that of the stack with no layer, for an unknown cause. So the zero of these shifts is unsure by about that much, and those from the blank were mostly more negative than the measured ones.", "threshold_shift_of_all_cells_V": {"mean": 0.061, "standard_error": 0.088, "cells": 125, "mean_from_the_stack_with_no_layer": 0.329}, "r2SCAN": {"vacuum_step_hafnia_less_silica_eV": -2.2, "slab_gap_eV": 3.568, "highest_filled_state_shares": {"O": 0.97, "Si": 0.01, "Hf": 0.0, "Al": 0.0, "Eu": 0.02}, "lowest_empty_state_shares": {"O": 0.14, "Si": 0.0, "Hf": 0.86, "Al": 0.0, "Eu": 0.0}, "threshold_shift_V": 0.346, "largest_force_left_eV_per_angstrom": 0.297, "dopants": {"Al": {"effective_coordination_number": 4.17, "oxygen_bond_angstrom": 1.804, "share_of_its_oxygens_on_Si": 0.35, "share_of_its_oxygens_on_Hf": 0.65}, "Eu": {"effective_coordination_number": 4.94, "oxygen_bond_angstrom": 2.285, "share_of_its_oxygens_on_Si": 0.73, "share_of_its_oxygens_on_Hf": 0.27}}, "Si_O_Si_bridges": 41, "oxygens_on_one_Si": 14, "O_O_bonds": 0}, "structure_from_the_learned_potentials": {"cell_angstrom": [10.5, 10.5, 29.0], "elements": "O O O O O O O O O O Si O O Si O Si O Si Si Si O O Si O Si Si O O O O O O O O O Si Si Si Si O O O O Si Si Si Si O O O O O O Si O Si Si Si O Si Si O O O Si O O O O O O O Hf O O Hf O O O Hf Hf O Hf O Hf Hf Hf Hf O Hf O O Hf O O O Hf Hf Hf O O O O O O O O O O O O Hf Hf O Hf Hf O O O Hf O O Hf O O O O O Hf O O O O O O Hf O O Hf O O O O Hf Al O O O Eu O Eu O Al O O Al O Al Al O O O Al O", "tags": "00000010100110011001011100111000000101111111001101010010101110101011111111121122221111221121212211222221111222121122121111112121212212212211222211111111111111111111", "positions_angstrom": [[5.554, 1.892, 6.41], [6.562, 4.452, 5.902], [10.26, 9.547, 7.848], [0.335, 1.472, 8.966], [4.855, 10.169, 7.775], [3.696, 0.195, 5.434], [8.159, 5.497, 12.027], [0.95, 10.071, 5.521], [9.521, 8.969, 12.454], [6.982, 8.707, 7.876], [5.445, 3.518, 6.704], [3.251, 6.333, 14.723], [3.346, 10.145, 11.011], [2.313, 3.588, 6.338], [0.058, 5.784, 8.113], [3.557, 6.991, 9.748], [2.054, 5.819, 12.605], [0.138, 5.9, 6.499], [1.889, 1.726, 8.57], [6.962, 4.66, 15.97], [4.656, 7.613, 8.68], [2.03, 7.277, 9.217], [1.78, 5.59, 14.177], [7.934, 3.805, 10.017], [2.177, 0.62, 5.894], [10.296, 10.442, 9.176], [7.363, 3.119, 12.605], [4.263, 1.733, 12.351], [9.865, 3.394, 11.996], [8.821, 9.131, 5.817], [3.919, 3.954, 6.246], [5.776, 3.847, 8.294], [0.394, 7.495, 6.149], [2.238, 0.575, 7.502], [6.264, 9.827, 5.634], [4.623, 9.19, 11.305], [7.304, 8.705, 6.262], [2.97, 1.937, 11.423], [0.57, 6.526, 9.469], [0.56, 6.517, 14.806], [8.964, 9.998, 10.023], [6.273, 5.739, 10.227], [3.968, 7.726, 11.131], [2.208, 4.964, 11.234], [7.601, 5.665, 6.344], [6.919, 4.729, 9.098], [7.679, 2.338, 13.962], [5.839, 5.304, 15.075], [7.612, 5.646, 7.967], [3.45, 5.429, 10.271], [9.173, 5.46, 5.898], [9.14, 1.875, 14.322], [2.057, 3.175, 7.885], [10.387, 9.056, 6.305], [0.957, 9.834, 10.187], [5.102, 0.3, 6.29], [6.935, 6.466, 11.552], [5.566, 8.991, 8.64], [0.848, 5.247, 10.427], [1.813, 9.972, 11.536], [8.429, 3.938, 11.601], [7.103, 7.134, 5.807], [2.397, 3.443, 11.754], [1.957, 2.213, 5.472], [9.041, 8.605, 10.968], [1.336, 4.87, 5.988], [5.697, 9.524, 10.142], [7.583, 7.873, 11.075], [1.657, 1.082, 12.04], [9.986, 7.517, 10.133], [2.923, 1.822, 9.811], [5.218, 9.487, 12.742], [1.236, 2.941, 18.328], [2.569, 6.572, 17.671], [8.15, 4.447, 19.44], [1.36, 7.28, 22.034], [7.048, 10.095, 17.123], [5.157, 9.797, 19.213], [8.36, 5.914, 23.51], [10.11, 4.615, 23.138], [4.863, 2.031, 22.037], [4.863, 5.911, 23.506], [9.99, 5.569, 19.412], [8.435, 1.778, 19.995], [2.71, 0.041, 16.075], [8.342, 8.589, 17.636], [6.608, 9.864, 23.136], [6.613, 4.618, 23.137], [9.989, 1.68, 18.057], [6.738, 0.512, 19.418], [6.609, 8.391, 21.744], [7.04, 3.043, 15.416], [1.359, 2.029, 22.038], [3.18, 9.205, 18.025], [1.359, 8.72, 23.559], [8.358, 0.662, 23.513], [5.037, 3.188, 18.35], [10.128, 0.291, 19.466], [10.108, 9.865, 23.137], [3.111, 3.14, 21.752], [10.11, 3.141, 21.75], [8.357, 8.72, 23.556], [4.864, 3.471, 23.563], [1.306, 4.487, 19.701], [1.414, 9.7, 19.765], [4.608, 1.674, 17.068], [4.954, 4.631, 19.744], [4.857, 0.662, 23.509], [10.11, 8.391, 21.747], [3.11, 8.392, 21.747], [4.667, 7.1, 19.62], [8.36, 7.279, 22.031], [3.065, 5.547, 19.41], [10.234, 9.412, 17.9], [4.859, 7.279, 22.032], [3.111, 4.615, 23.139], [3.135, 3.839, 18.071], [1.361, 5.91, 23.507], [1.39, 1.763, 19.949], [6.659, 5.882, 19.387], [1.311, 6.996, 19.888], [4.44, 0.308, 15.036], [1.318, 8.224, 18.29], [6.691, 7.49, 18.087], [8.361, 3.472, 23.563], [8.432, 6.944, 19.9], [10.108, 5.862, 21.551], [8.43, 5.273, 15.893], [8.36, 2.028, 22.038], [4.832, 1.779, 19.84], [1.36, 3.469, 23.566], [3.103, 0.613, 21.552], [8.29, 9.758, 19.445], [3.11, 5.864, 21.552], [10.106, 0.613, 21.553], [3.131, 0.265, 19.404], [4.86, 8.719, 23.56], [6.607, 0.613, 21.552], [6.193, 1.082, 16.146], [2.231, 1.128, 17.714], [1.357, 0.66, 23.511], [6.612, 5.863, 21.549], [6.613, 3.142, 21.749], [3.109, 9.866, 23.137], [5.016, 6.48, 14.212], [1.721, 8.996, 12.767], [1.554, 4.08, 14.62], [5.837, 6.673, 12.733], [0.181, 9.002, 14.246], [1.284, 0.559, 14.893], [0.56, 2.46, 13.527], [10.038, 4.043, 17.985], [3.116, 7.346, 16.192], [9.013, 8.1, 15.772], [10.136, 6.787, 17.715], [9.692, 6.462, 15.971], [6.623, 1.07, 14.062], [8.658, 2.9, 18.567], [5.035, 0.566, 13.381], [1.874, 8.622, 15.986], [6.328, 4.637, 17.499], [4.728, 7.892, 16.377], [4.97, 8.266, 18.191], [6.995, 2.109, 17.993]]}, "structure_after_r2SCAN": {"cell_angstrom": [10.5, 10.5, 29.0], "elements": "O O O O O O O O O O Si O O Si O Si O Si Si Si O O Si O Si Si O O O O O O O O O Si Si Si Si O O O O Si Si Si Si O O O O O O Si O Si Si Si O Si Si O O O Si O O O O O O O Hf O O Hf O O O Hf Hf O Hf O Hf Hf Hf Hf O Hf O O Hf O O O Hf Hf Hf O O O O O O O O O O O O Hf Hf O Hf Hf O O O Hf O O Hf O O O O O Hf O O O O O O Hf O O Hf O O O O Hf Al O O O Eu O Eu O Al O O Al O Al Al O O O Al O", "tags": "00000010100110011001011100111000000101111111001101010010101110101011111111121122221111221121212211222221111222121122121111112121212212212211222211111111111111111111", "positions_angstrom": [[5.554, 1.892, 6.41], [6.562, 4.452, 5.902], [10.26, 9.547, 7.848], [0.335, 1.472, 8.966], [4.855, 10.169, 7.775], [3.696, 0.195, 5.434], [8.201, 5.486, 12.012], [0.95, 10.071, 5.521], [9.5, 9.026, 12.405], [6.982, 8.707, 7.876], [5.445, 3.518, 6.704], [3.365, 6.42, 14.541], [3.386, 10.05, 10.927], [2.313, 3.588, 6.338], [0.058, 5.784, 8.113], [3.581, 6.96, 9.728], [2.066, 5.815, 12.48], [0.138, 5.9, 6.499], [1.889, 1.726, 8.57], [7.132, 4.66, 15.707], [4.656, 7.613, 8.68], [2.046, 7.271, 9.237], [1.907, 5.709, 14.068], [7.998, 3.822, 9.948], [2.177, 0.62, 5.894], [10.296, 10.442, 9.176], [7.486, 3.044, 12.462], [4.437, 1.715, 12.183], [9.956, 3.467, 11.927], [8.821, 9.131, 5.817], [3.919, 3.954, 6.246], [5.776, 3.847, 8.294], [0.394, 7.495, 6.149], [2.238, 0.575, 7.502], [6.264, 9.827, 5.634], [4.65, 9.106, 11.294], [7.304, 8.705, 6.262], [3.094, 1.93, 11.34], [0.595, 6.504, 9.461], [0.687, 6.655, 14.662], [8.96, 9.995, 9.999], [6.284, 5.704, 10.264], [4.016, 7.635, 11.138], [2.264, 4.931, 11.144], [7.601, 5.665, 6.344], [6.919, 4.729, 9.098], [7.869, 2.25, 13.784], [5.934, 5.27, 14.906], [7.612, 5.646, 7.967], [3.494, 5.379, 10.168], [9.173, 5.46, 5.898], [9.316, 1.744, 14.159], [2.057, 3.175, 7.885], [10.387, 9.056, 6.305], [0.96, 9.845, 10.181], [5.102, 0.3, 6.29], [6.972, 6.47, 11.561], [5.566, 8.991, 8.64], [0.894, 5.177, 10.348], [1.868, 9.966, 11.49], [8.508, 3.962, 11.511], [7.103, 7.134, 5.807], [2.516, 3.43, 11.707], [1.957, 2.213, 5.472], [9.057, 8.598, 10.923], [1.336, 4.87, 5.988], [5.736, 9.48, 10.154], [7.623, 7.845, 11.007], [1.795, 1.083, 11.976], [10.037, 7.501, 10.152], [2.991, 1.791, 9.747], [5.209, 9.449, 12.738], [1.453, 3.051, 18.012], [2.84, 6.717, 17.441], [8.395, 4.576, 19.175], [1.59, 7.401, 21.714], [7.206, 10.124, 17.062], [5.391, 9.858, 19.083], [8.59, 6.035, 23.19], [10.34, 4.736, 22.819], [5.092, 2.152, 21.717], [5.092, 6.032, 23.186], [10.24, 5.659, 19.124], [8.664, 1.899, 19.686], [2.923, 0.166, 15.873], [8.606, 8.52, 17.653], [6.838, 9.984, 22.816], [6.843, 4.739, 22.817], [10.204, 1.793, 17.741], [6.993, 0.587, 19.115], [6.839, 8.512, 21.424], [7.23, 3.025, 15.205], [1.589, 2.15, 21.718], [3.533, 9.297, 17.706], [1.589, 8.841, 23.239], [8.588, 0.783, 23.193], [5.238, 3.251, 18.075], [10.414, 0.435, 19.163], [10.338, 9.986, 22.817], [3.341, 3.262, 21.432], [10.34, 3.262, 21.431], [8.587, 8.842, 23.236], [5.094, 3.592, 23.243], [1.541, 4.606, 19.372], [1.738, 9.853, 19.433], [4.841, 1.494, 17.092], [5.176, 4.698, 19.459], [5.087, 0.783, 23.189], [10.34, 8.512, 21.427], [3.34, 8.513, 21.427], [4.873, 7.179, 19.356], [8.59, 7.4, 21.712], [3.296, 5.637, 19.123], [10.454, 9.496, 17.686], [5.089, 7.4, 21.712], [3.341, 4.736, 22.819], [3.372, 3.919, 17.777], [1.591, 6.031, 23.187], [1.559, 1.924, 19.651], [6.847, 5.924, 19.087], [1.529, 7.11, 19.602], [4.635, 0.488, 14.889], [1.576, 8.371, 18.038], [6.816, 7.527, 17.805], [8.591, 3.593, 23.243], [8.658, 7.119, 19.507], [10.337, 5.983, 21.231], [8.59, 5.305, 15.639], [8.59, 2.149, 21.719], [5.071, 1.9, 19.604], [1.589, 3.59, 23.246], [3.332, 0.734, 21.232], [8.562, 9.881, 19.257], [3.34, 5.985, 21.232], [10.336, 0.734, 21.234], [3.487, 0.393, 19.09], [5.09, 8.84, 23.24], [6.837, 0.734, 21.232], [6.406, 1.06, 15.992], [2.412, 1.228, 17.479], [1.587, 0.782, 23.191], [6.842, 5.984, 21.229], [6.843, 3.263, 21.43], [3.338, 9.987, 22.817], [5.238, 6.742, 14.353], [1.735, 9.036, 12.755], [1.679, 4.226, 14.624], [5.979, 6.794, 12.788], [0.129, 9.261, 14.204], [1.486, 0.737, 14.782], [0.759, 2.576, 13.431], [10.254, 4.155, 17.706], [3.256, 7.48, 15.925], [9.065, 8.16, 15.702], [10.344, 6.888, 17.479], [9.804, 6.546, 15.749], [6.834, 0.976, 13.916], [8.876, 3.014, 18.263], [5.223, 0.583, 13.225], [2.035, 8.769, 15.846], [6.56, 4.666, 17.275], [4.957, 7.863, 15.892], [5.196, 8.373, 17.95], [7.214, 2.202, 17.718]]}, "run_times": ["melt and quench of 2 cells with the learned potential PET-MAD, 64 runs (164 atoms): 3,118 to 6,490 s each on 4 vCPUs (AMD EPYC).", "r²SCAN relaxation in VASP, 128 runs (164 atoms): 824 to 10,440 s each on 16 vCPUs (AMD EPYC, Intel Xeon).", "HSE06 single point in VASP, 4 runs (164 atoms): 1,146 to 2,116 s each on 16 vCPUs (AMD EPYC)."]}